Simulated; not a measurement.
{"material": "Tl(0001) on ZnO(11−20) (wurtzite structure)", "family": "metal films on oxides and halides", "design": {"metal": "Tl(0001)", "substrate": "ZnO(11-20)"}, "interface": "Tl(0001) on ZnO(11−20) (wurtzite structure)", "metal_structure": "hcp", "model": "A clean film on a clean face, at 0 K. It is strained to a common cell with at least six of its atoms to a layer, and never to a smaller one or a multiple of that, even where the two lattices match, so it usually meets the face at many different sites. The work of adhesion is the work to part them, or twice the metal's surface energy if that is less. The contact angle follows from it by the Young–Dupré equation.", "method": "r²SCAN+rVV10 with PAW at 450 eV, in the DFT code. The learned potential PET-MAD searched for the face's reconstruction and the film's placing, and DFT relaxed the lowest that it found, with the ceramic's lower half held and the film's outer layers rigid. There is no dipole correction. Each material's crystal and surface energy, and an insulator's band edges, were calculated once beforehand, and aren't among this design's timed runs.", "check_against_measurements": {"summary": "The work of adhesion was compared with published wetting, mostly read at second hand (Harding 1970, Ogino 1973, Li 1992, Gladkikh 2015, and others). Nearly all is of liquid drops, whose works were divided by 0.78, the median ratio of the liquids' measured tensions to the calculated surface energies. On 46 pairs, changes were 0.73 J/m² off, against 0.84 for predicting none, but changes of substrate alone were no better than predicting none, and Fe, Co and Ni on silica came out about 1 J/m² too low. So the least change is supported only for a change of metal. A single contact angle, fitted to all pairs, does better, at 0.60. Pairs that reacted in the laboratory were left out, though some are allowed here, such as Ti on MgO. The angle was not scored, and the height and the barrier are unchecked. Three pairs that were found later, on Y₂O₃ and BaTiO₃, were missed by 0.4 to 0.6 J/m², and leave those figures nearly as they are. Only 16 of the listed crystals were compared, so the rest are unchecked, as are films of Sb, Bi and compounds.", "properties": {"work of adhesion": {"bar": "missed, with an error in a change of 0.73 J/m² where at most 0.45 was allowed, and 73% of signs right where 80% were needed", "least_change_taken_as_resolved": "0.8 J/m²"}}, "failed": {"a work of adhesion's change between two substrates": "an error in a change of 0.68 J/m², against a bar of 0.45 and 0.60 for predicting no change"}}, "warnings": ["A barrier below about 1 eV may be no barrier at all, since r²SCAN's Fermi level stops near its own conduction edge, which lies up to 0.8 eV below HSE06's."], "caution": "Some of these results are doubtful; see the notes after them.", "work_of_adhesion_J_per_m2": 0.79, "work_to_part_J_per_m2": 0.79, "work_to_part_before_sides_relax_J_per_m2": 0.97, "work_to_part_by_PET_MAD_J_per_m2": 0.56, "given_back_as_sides_relax_J_per_m2": {"film": 0.06, "ceramic": 0.12}, "contact_angle_degrees": 46, "metal_surface_energy_J_per_m2": 0.47, "ceramic_surface_energy_mean_of_both_faces_J_per_m2": 1.36, "first_layer_above_highest_ceramic_atom_angstrom": 2.42, "first_layer_to_nearest_ceramic_atom": {"Tl–Zn": {"least_angstrom": 2.88, "mean_angstrom": 3.08, "film_atoms": 15, "film_atoms_near_the_least": 12, "near_means_within_angstrom": 0.35}, "Tl–O": {"least_angstrom": 2.53, "mean_angstrom": 2.87, "film_atoms": 15, "film_atoms_near_the_least": 10, "near_means_within_angstrom": 0.35}}, "in_the_top_angstrom_of_a_cell_of_the_bare_face": "2 O and 2 Zn", "area_angstrom2": 145.1, "film_principal_strains": [-0.0189, -0.0646], "angle_as_laid_between_film_shortest_in_plane_bond_and_face_shortest_repeat_degrees": 19.7, "k_mesh": [2, 2, 1], "electron_barrier_with_HSE06_edges_eV": -0.05, "ceramic_HSE06_gap_on_its_mesh_eV": 2.56, "barrier_range_over_the_middle_atoms_eV": 0.14, "barrier_definition": "The bulk's HSE06 conduction edge, lined up on the electrostatic potential at the slab's middle atoms, less the slab's r²SCAN+rVV10 Fermi level. The range is the span of those atoms' line-ups. That span is between single sites of a thin, relaxed slab, and isn't the mean's error. In 173 test designs the innermost atoms alone moved the mean by at most about 0.25 eV.", "bulk_HSE06_and_r2SCAN_edges_seconds_on_16_CPUs": 14, "structure_relaxed_by_PET_MAD": {"cell_angstrom": [[-5.586, -10.391, 0.0], [11.172, -5.195, 0.0], [0.0, 0.0, 30.389]], "elements": ["Zn", "Zn", "Zn", "Zn", "Zn", "Zn", "Zn", "Zn", "Zn", "Zn", "O", "O", "O", "O", "O", "O", "O", "O", "O", "O", "Zn", "Zn", "Zn", "Zn", "Zn", "Zn", "Zn", "Zn", "Zn", "Zn", "O", "O", "O", "O", "O", "O", "O", "O", "O", "O", "Zn", "Zn", "Zn", "Zn", "Zn", "Zn", "Zn", "Zn", "Zn", "Zn", "O", "O", "O", "O", "O", "O", "O", "O", "O", "O", "Zn", "Zn", "Zn", "Zn", "Zn", "O", "O", "O", "O", "O", "Zn", "Zn", "Zn", "Zn", "Zn", "O", "O", "O", "O", "O", "Zn", "Zn", "Zn", "Zn", "Zn", "O", "O", "O", "O", "O", "Zn", "Zn", "Zn", "Zn", "Zn", "O", "O", "O", "O", "O", "Zn", "Zn", "Zn", "Zn", "Zn", "Zn", "Zn", "Zn", "Zn", "Zn", "O", "O", "O", "O", "O", "O", "O", "O", "O", "O", "Tl", "Tl", "Tl", "Tl", "Tl", "Tl", "Tl", "Tl", "Tl", "Tl", "Tl", "Tl", "Tl", "Tl", "Tl", "Tl", "Tl", "Tl", "Tl", "Tl", "Tl", "Tl", "Tl", "Tl", "Tl", "Tl", "Tl", "Tl", "Tl", "Tl", "Tl", "Tl", "Tl", "Tl", "Tl", "Tl", "Tl", "Tl", "Tl", "Tl", "Tl", "Tl", "Tl", "Tl", "Tl", "Tl", "Tl", "Tl", "Tl", "Tl", "Tl", "Tl", "Tl", "Tl", "Tl", "Tl", "Tl", "Tl", "Tl", "Tl"], "positions_angstrom": [[2.075, -5.309, 5.737], [7.661, -10.504, 5.737], [-3.511, -10.504, 5.737], [7.661, -5.309, 5.737], [2.075, -10.504, 5.737], [3.512, -7.906, 5.732], [-2.074, -7.906, 5.732], [3.512, -2.711, 5.732], [9.098, -7.906, 5.732], [3.512, -13.102, 5.732], [1.823, -7.137, 5.5], [-3.763, -7.137, 5.5], [1.823, -1.941, 5.5], [7.409, -7.137, 5.5], [1.823, -12.332, 5.5], [3.762, -9.733, 5.5], [-1.825, -9.733, 5.5], [3.762, -4.538, 5.5], [-1.825, -4.538, 5.5], [9.348, -4.538, 5.5], [4.679, -5.173, 7.08], [-0.907, -5.173, 7.08], [-0.907, -10.369, 7.08], [10.265, -5.173, 7.08], [4.679, -10.369, 7.08], [0.906, -7.77, 7.082], [6.492, -12.966, 7.082], [0.906, -2.575, 7.082], [6.492, -7.77, 7.082], [0.906, -12.966, 7.082], [4.638, -7.146, 7.118], [-0.948, -7.146, 7.118], [-0.948, -12.341, 7.118], [-0.948, -1.95, 7.118], [4.638, -12.341, 7.118], [0.947, -9.743, 7.119], [-4.639, -9.743, 7.119], [0.947, -4.547, 7.119], [6.533, -9.743, 7.119], [6.533, -4.547, 7.119], [1.862, -5.197, 8.748], [7.448, -10.393, 8.748], [-3.724, -10.393, 8.748], [7.448, -5.197, 8.748], [1.862, -10.393, 8.748], [3.724, -7.795, 8.748], [-1.862, -7.795, 8.748], [3.724, -2.6, 8.748], [9.31, -7.795, 8.748], [3.724, -12.991, 8.748], [1.862, -7.169, 8.748], [-3.724, -7.169, 8.748], [1.862, -1.973, 8.748], [7.448, -7.169, 8.748], [1.862, -12.364, 8.748], [3.724, -9.767, 8.748], [-1.862, -9.767, 8.748], [3.724, -4.571, 8.748], [-1.862, -4.571, 8.748], [9.31, -4.571, 8.748], [4.652, -5.212, 10.338], [-0.921, -5.205, 10.328], [-0.927, -10.4, 10.334], [10.242, -5.202, 10.341], [4.652, -10.4, 10.342], [4.635, -7.188, 10.395], [-0.936, -7.182, 10.382], [-0.931, -12.374, 10.371], [-0.937, -1.984, 10.384], [4.642, -12.38, 10.39], [0.932, -7.798, 10.341], [6.503, -13.004, 10.318], [0.924, -2.612, 10.33], [6.503, -7.798, 10.325], [0.933, -13.001, 10.341], [0.938, -9.776, 10.381], [-4.646, -9.781, 10.388], [0.944, -4.589, 10.393], [6.514, -9.772, 10.368], [6.518, -4.584, 10.381], [1.862, -5.225, 12.022], [7.459, -10.402, 11.964], [-3.704, -10.416, 11.995], [7.459, -5.201, 11.994], [1.881, -10.423, 11.973], [1.835, -7.198, 12.019], [-3.716, -7.178, 11.965], [1.861, -1.996, 11.99], [7.45, -7.175, 11.973], [1.835, -12.399, 12.024], [3.694, -7.826, 12.012], [-1.868, -7.824, 11.989], [3.716, -2.631, 11.963], [9.308, -7.793, 12.011], [3.702, -12.998, 12.008], [3.739, -9.801, 12.014], [-1.844, -9.794, 12.008], [3.72, -4.599, 12.0], [-1.859, -4.574, 11.981], [9.321, -4.582, 12.004], [4.738, -5.318, 13.47], [-0.842, -5.298, 13.437], [-0.812, -10.505, 13.477], [10.319, -5.277, 13.509], [4.757, -10.468, 13.537], [0.822, -7.904, 13.506], [6.369, -13.083, 13.364], [0.821, -2.698, 13.453], [6.382, -7.871, 13.407], [0.842, -13.114, 13.537], [4.612, -7.21, 13.624], [-0.957, -7.194, 13.604], [-0.951, -12.404, 13.577], [-0.934, -1.98, 13.621], [4.636, -12.378, 13.618], [0.961, -9.806, 13.597], [-4.642, -9.767, 13.59], [0.921, -4.593, 13.623], [6.546, -9.77, 13.571], [6.517, -4.629, 13.611], [8.675, -18.054, 15.535], [9.526, -21.046, 16.419], [12.834, -21.651, 15.783], [4.834, -17.384, 16.325], [7.17, -23.403, 16.412], [10.36, -24.197, 16.134], [13.742, -25.018, 15.608], [6.185, -20.348, 16.259], [4.89, -25.877, 16.55], [8.031, -26.462, 15.455], [11.653, -27.38, 16.52], [3.794, -22.869, 16.014], [11.824, -18.592, 16.557], [9.444, -29.577, 15.895], [1.619, -25.492, 16.021], [6.9, -16.995, 19.183], [7.974, -20.07, 19.247], [11.407, -20.795, 19.231], [14.653, -21.445, 19.234], [5.721, -22.511, 19.253], [9.124, -23.155, 19.269], [12.494, -23.918, 18.847], [4.602, -19.384, 19.271], [3.482, -24.894, 19.337], [6.933, -25.639, 19.131], [10.219, -26.262, 19.283], [2.414, -21.792, 19.283], [4.602, -28.054, 19.259], [8.103, -28.705, 19.202], [11.343, -29.498, 19.148], [8.401, -18.019, 22.131], [9.518, -21.136, 22.131], [12.87, -21.829, 22.131], [5.049, -17.326, 22.131], [7.283, -23.56, 22.131], [10.635, -24.253, 22.131], [13.987, -24.946, 22.131], [6.166, -20.443, 22.131], [5.049, -25.985, 22.131], [8.401, -26.678, 22.131], [11.752, -27.37, 22.131], [3.932, -22.868, 22.131], [11.752, -18.711, 22.131], [9.518, -29.795, 22.131], [1.697, -25.292, 22.131], [6.911, -16.748, 24.889], [8.028, -19.866, 24.889], [11.38, -20.559, 24.889], [14.732, -21.251, 24.889], [5.794, -22.29, 24.889], [9.146, -22.983, 24.889], [12.497, -23.676, 24.889], [4.677, -19.173, 24.889], [3.559, -24.715, 24.889], [6.911, -25.408, 24.889], [10.263, -26.1, 24.889], [2.442, -21.598, 24.889], [4.677, -27.832, 24.889], [8.028, -28.525, 24.889], [11.38, -29.218, 24.889]]}, "structure_relaxed_by_DFT": {"cell_angstrom": [[-5.586, -10.391, 0.0], [11.172, -5.195, 0.0], [0.0, 0.0, 30.389]], "elements": ["Zn", "Zn", "Zn", "Zn", "Zn", "Zn", "Zn", "Zn", "Zn", "Zn", "O", "O", "O", "O", "O", "O", "O", "O", "O", "O", "Zn", "Zn", "Zn", "Zn", "Zn", "Zn", "Zn", "Zn", "Zn", "Zn", "O", "O", "O", "O", "O", "O", "O", "O", "O", "O", "Zn", "Zn", "Zn", "Zn", "Zn", "Zn", "Zn", "Zn", "Zn", "Zn", "O", "O", "O", "O", "O", "O", "O", "O", "O", "O", "Zn", "Zn", "Zn", "Zn", "Zn", "O", "O", "O", "O", "O", "Zn", "Zn", "Zn", "Zn", "Zn", "O", "O", "O", "O", "O", "Zn", "Zn", "Zn", "Zn", "Zn", "O", "O", "O", "O", "O", "Zn", "Zn", "Zn", "Zn", "Zn", "O", "O", "O", "O", "O", "Zn", "Zn", "Zn", "Zn", "Zn", "Zn", "Zn", "Zn", "Zn", "Zn", "O", "O", "O", "O", "O", "O", "O", "O", "O", "O", "Tl", "Tl", "Tl", "Tl", "Tl", "Tl", "Tl", "Tl", "Tl", "Tl", "Tl", "Tl", "Tl", "Tl", "Tl", "Tl", "Tl", "Tl", "Tl", "Tl", "Tl", "Tl", "Tl", "Tl", "Tl", "Tl", "Tl", "Tl", "Tl", "Tl", "Tl", "Tl", "Tl", "Tl", "Tl", "Tl", "Tl", "Tl", "Tl", "Tl", "Tl", "Tl", "Tl", "Tl", "Tl", "Tl", "Tl", "Tl", "Tl", "Tl", "Tl", "Tl", "Tl", "Tl", "Tl", "Tl", "Tl", "Tl", "Tl", "Tl"], "positions_angstrom": [[2.075, -5.309, 5.737], [7.661, -10.504, 5.737], [-3.511, -10.504, 5.737], [7.661, -5.309, 5.737], [2.075, -10.504, 5.737], [3.512, -7.906, 5.732], [-2.074, -7.906, 5.732], [3.512, -2.711, 5.732], [9.098, -7.906, 5.732], [3.512, -13.102, 5.732], [1.823, -7.137, 5.5], [-3.763, -7.137, 5.5], [1.823, -1.941, 5.5], [7.409, -7.137, 5.5], [1.823, -12.332, 5.5], [3.762, -9.733, 5.5], [-1.825, -9.733, 5.5], [3.762, -4.538, 5.5], [-1.825, -4.538, 5.5], [9.348, -4.538, 5.5], [4.679, -5.173, 7.08], [-0.907, -5.173, 7.08], [-0.907, -10.369, 7.08], [10.265, -5.173, 7.08], [4.679, -10.369, 7.08], [0.906, -7.77, 7.082], [6.492, -12.966, 7.082], [0.906, -2.575, 7.082], [6.492, -7.77, 7.082], [0.906, -12.966, 7.082], [4.638, -7.146, 7.118], [-0.948, -7.146, 7.118], [-0.948, -12.341, 7.118], [-0.948, -1.95, 7.118], [4.638, -12.341, 7.118], [0.947, -9.743, 7.119], [-4.639, -9.743, 7.119], [0.947, -4.547, 7.119], [6.533, -9.743, 7.119], [6.533, -4.547, 7.119], [1.862, -5.197, 8.748], [7.448, -10.393, 8.748], [-3.724, -10.393, 8.748], [7.448, -5.197, 8.748], [1.862, -10.393, 8.748], [3.724, -7.795, 8.748], [-1.862, -7.795, 8.748], [3.724, -2.6, 8.748], [9.31, -7.795, 8.748], [3.724, -12.991, 8.748], [1.862, -7.169, 8.748], [-3.724, -7.169, 8.748], [1.862, -1.973, 8.748], [7.448, -7.169, 8.748], [1.862, -12.364, 8.748], [3.724, -9.767, 8.748], [-1.862, -9.767, 8.748], [3.724, -4.571, 8.748], [-1.862, -4.571, 8.748], [9.31, -4.571, 8.748], [4.645, -5.21, 10.355], [-0.925, -5.197, 10.353], [-0.93, -10.394, 10.348], [10.244, -5.202, 10.354], [4.652, -10.394, 10.36], [4.639, -7.182, 10.373], [-0.935, -7.173, 10.36], [-0.93, -12.366, 10.352], [-0.934, -1.978, 10.362], [4.645, -12.37, 10.367], [0.931, -7.792, 10.353], [6.507, -12.999, 10.336], [0.926, -2.611, 10.348], [6.508, -7.793, 10.343], [0.932, -12.997, 10.355], [0.934, -9.769, 10.357], [-4.647, -9.774, 10.366], [0.942, -4.584, 10.371], [6.511, -9.764, 10.344], [6.51, -4.578, 10.358], [1.838, -5.202, 12.037], [7.444, -10.38, 11.966], [-3.718, -10.404, 12.001], [7.451, -5.181, 11.99], [1.873, -10.397, 11.973], [1.849, -7.176, 11.992], [-3.717, -7.157, 11.956], [1.866, -1.979, 11.97], [7.463, -7.156, 11.956], [1.839, -12.374, 12.004], [3.706, -7.813, 12.012], [-1.863, -7.795, 11.99], [3.723, -2.614, 11.966], [9.327, -7.778, 12.018], [3.707, -12.977, 12.002], [3.734, -9.786, 11.999], [-1.858, -9.768, 11.986], [3.707, -4.584, 11.986], [-1.872, -4.557, 11.965], [9.313, -4.561, 11.978], [4.708, -5.268, 13.495], [-0.928, -5.221, 13.529], [-0.828, -10.459, 13.467], [10.292, -5.223, 13.524], [4.7, -10.435, 13.582], [0.839, -7.837, 13.506], [6.407, -13.028, 13.412], [0.876, -2.66, 13.503], [6.448, -7.834, 13.447], [0.863, -13.058, 13.551], [4.646, -7.181, 13.59], [-0.952, -7.152, 13.58], [-0.939, -12.363, 13.556], [-0.896, -1.937, 13.59], [4.64, -12.36, 13.601], [0.944, -9.753, 13.565], [-4.653, -9.729, 13.57], [0.88, -4.572, 13.605], [6.507, -9.755, 13.547], [6.502, -4.583, 13.582], [8.603, -17.958, 15.491], [9.39, -20.978, 16.265], [12.826, -21.577, 15.687], [4.753, -17.292, 16.262], [7.056, -23.341, 16.313], [10.226, -24.063, 15.936], [13.791, -24.998, 15.513], [6.125, -20.263, 16.264], [4.828, -25.861, 16.447], [7.952, -26.409, 15.445], [11.566, -27.206, 16.472], [3.724, -22.844, 15.946], [11.75, -18.594, 16.488], [9.43, -29.444, 15.76], [1.543, -25.38, 16.027], [6.923, -17.016, 18.874], [8.032, -20.043, 19.133], [11.442, -20.865, 19.024], [14.65, -21.43, 19.203], [5.716, -22.498, 19.112], [9.126, -23.132, 19.172], [12.569, -23.942, 18.405], [4.611, -19.35, 19.203], [3.479, -24.905, 19.255], [6.977, -25.629, 18.898], [10.277, -26.156, 19.238], [2.424, -21.788, 19.163], [4.662, -28.027, 19.174], [8.124, -28.652, 19.1], [11.324, -29.473, 19.028], [8.415, -18.062, 21.943], [9.532, -21.179, 21.943], [12.884, -21.872, 21.943], [5.063, -17.369, 21.943], [7.298, -23.604, 21.943], [10.65, -24.296, 21.943], [14.001, -24.989, 21.943], [6.181, -20.486, 21.943], [5.063, -26.028, 21.943], [8.415, -26.721, 21.943], [11.767, -27.414, 21.943], [3.946, -22.911, 21.943], [11.767, -18.755, 21.943], [9.532, -29.838, 21.943], [1.712, -25.336, 21.943], [6.925, -16.792, 24.701], [8.043, -19.909, 24.701], [11.394, -20.602, 24.701], [14.746, -21.295, 24.701], [5.808, -22.334, 24.701], [9.16, -23.026, 24.701], [12.512, -23.719, 24.701], [4.691, -19.216, 24.701], [3.574, -24.758, 24.701], [6.925, -25.451, 24.701], [10.277, -26.144, 24.701], [2.456, -21.641, 24.701], [4.691, -27.876, 24.701], [8.043, -28.568, 24.701], [11.394, -29.261, 24.701]]}, "notes_on_the_results": {"known_limit": "The work to part is the strained film's, while the metal's surface energy is the unstrained one. The contact angle, the cap on the work of adhesion and any interface energy therefore mix the two, and may be biased where the strain changes the film's area by over 5%, as it does in this cell. The size of that bias wasn't calculated. The size of a negative barrier is unsure. Such a value says only that this method finds no barrier, with r²SCAN+rVV10's Fermi level above even HSE06's bulk conduction edge. Electrons can then enter the ceramic and bend its bands over 1 to 3 nm, so the value depends on the depth at which it's read, which here is the middle of a thin slab. On TiO₂ and titanates, and less so on NaTaO₃ and WO₃, a negative value may come more from the line-up than from bending, as it depends on which atoms place the edge. Which atoms place the edge correctly wasn't established."}, "run_times": ["search of a film's placings with PET-MAD (180 atoms): 71 s on 16 vCPUs (Intel Xeon).", "r²SCAN+rVV10 relaxation of a slab, 5 runs (60 to 180 atoms): 38 to 476 s each on 16 vCPUs (AMD EPYC, Intel Xeon).", "r²SCAN+rVV10 levels of a slab (180 atoms): 85 s on 16 vCPUs (AMD EPYC)."]}